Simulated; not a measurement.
{"formula": "NbW2Ir3", "space_group": "P4/mmm", "property": "Bader charges", "method": {"name": "r²SCAN, with Bader's analysis of the density", "program": "our DFT code", "known_error": "In our tests on over 100 crystals, our DFT code's and VASP's mean charges of an element differed by 0.01 e in the median, and by about 0.3 e at most, in perchlorates, where our DFT code's match a calculation with all the electrons."}, "notes": ["Sites are numbered by element in the order of the structure's list, and are given only where an element's atoms differ by 0.05 e or more.", "A Bader charge is not an oxidation state: in a salt it's usually smaller, and in an alloy it also counts how the atoms share the space.", "Our own script averages the atoms' charges, and gives any maximum of the density on a bond between two like atoms of a non-metal or metalloid to those atoms.", "Electrons between the atoms, as in an electride, count as an atom's unless the density has a maximum there.", "The values leave out spin–orbit coupling."], "values": {"mean_charges_e": {"Nb": 1.15, "W": 0.94, "Ir": -1.01}, "charges_of_unlike_sites_e": {"Ir1": -0.91, "Ir2": -1.06}, "mean_basin_volumes_Å3": {"Nb": 12.8, "W": 13.0, "Ir": 17.4}}, "structure": {"cell": {"a": 2.789, "c": 11.722}, "sites": [["Nb", "1a", 0, 0, 0], ["W", "2g", 0, 0, 0.3339], ["Ir", "1d", 0.5, 0.5, 0.5], ["Ir", "2h", 0.5, 0.5, 0.1744]], "relaxed_in": "r²SCAN", "starting_structure": "a calculated one from the Alexandria database"}, "ground_state": {"method": "r²SCAN", "program": "our DFT code", "energy_above_hull_meV_per_atom": 62, "magnetic_order": "none"}, "run_times": {"this_property": ["Our DFT code, r²SCAN single point with Bader charges (6 atoms, 972 k-points): 22 s on 4 vCPUs (AMD EPYC)."]}}